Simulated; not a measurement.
{"material": "amorphous Ta₃₇Hf₃₅Ge₂₂W₆ oxide", "nominal_atomic_percent": {"Ge": 6.78, "Hf": 10.79, "O": 69.18, "Ta": 11.4, "W": 1.85}, "how_its_cells_were_made": "The learned potential PET-MAD-S 1.6 cooled 6 melts of about 102 atoms (starting temperature 4300 to 4500 K) at 95 to 99 K/ps, with its pressure corrected to DFT's, to 45% of their starting temperature, and then to 300 K in a few ps. VASP, in r²SCAN+rVV10 without spin, then relaxed each glass's atoms and volume at 0 K. Springs kept the hot anions from pairing. So fast a quench leaves more disorder than a real glass has, and the composition may really crystallise or unmix.", "cell": "Number 4 of 6. One cell's values scatter about the glass's.", "atoms_in_the_cell": {"Ge": 7, "Hf": 11, "O": 67, "Ta": 10, "W": 2}, "structure": {"method": "A learned potential's quench, last relaxed in r²SCAN+rVV10 by our DFT code.", "cubic_cell_side_angstrom": 10.897, "positions_angstrom": {"Ge": [[6.98, 9.54, 6.6], [2.4, 8.59, 8.87], [8.31, 10.21, 1.28], [1.58, 6.17, 2.45], [5.95, 4.88, 1.23], [4.2, 0.09, 9.41], [2.86, 7.96, 4.77]], "Hf": [[9.19, 9.21, 9.28], [9.13, 3.52, 0.08], [8.84, 6.9, 0.43], [7.39, 1.13, 9.03], [2.0, 2.53, 10.07], [10.89, 8.72, 6.26], [8.94, 3.56, 7.2], [3.35, 3.18, 2.72], [6.77, 6.56, 8.21], [4.13, 0.31, 5.08], [0.63, 1.44, 1.95]], "O": [[1.74, 1.07, 6.36], [1.68, 9.17, 10.37], [10.86, 2.38, 0.29], [3.89, 8.8, 1.16], [0.8, 2.44, 8.51], [10.46, 9.02, 4.12], [6.84, 0.63, 1.94], [9.36, 8.91, 0.51], [2.94, 1.73, 4.12], [9.12, 1.66, 8.02], [9.56, 8.31, 7.56], [4.37, 4.14, 4.27], [10.47, 2.4, 6.13], [8.17, 0.0, 10.48], [6.9, 3.89, 4.18], [1.51, 9.08, 7.52], [1.53, 7.19, 5.61], [5.48, 3.27, 1.82], [6.77, 9.08, 1.08], [9.86, 7.04, 5.37], [4.33, 7.04, 4.88], [10.1, 5.3, 0.28], [9.66, 0.33, 2.09], [7.63, 2.85, 9.92], [2.29, 6.82, 9.12], [1.5, 10.48, 1.93], [7.95, 5.22, 7.56], [2.51, 2.1, 1.13], [8.89, 6.92, 2.44], [5.74, 5.97, 2.57], [6.41, 7.96, 6.95], [9.87, 4.22, 8.99], [10.32, 7.32, 9.76], [10.6, 10.59, 8.9], [2.36, 7.71, 3.08], [2.77, 4.99, 2.13], [8.26, 9.53, 3.03], [7.7, 7.51, 9.69], [4.62, 5.51, 0.24], [8.24, 1.33, 4.26], [8.19, 9.42, 5.33], [9.69, 4.55, 5.51], [4.03, 9.27, 8.92], [1.04, 7.14, 1.11], [5.58, 1.78, 4.26], [7.49, 5.2, 0.46], [8.47, 3.02, 1.92], [0.42, 5.69, 3.64], [1.65, 4.69, 10.15], [1.5, 4.17, 5.56], [4.7, 10.38, 3.32], [5.66, 10.51, 6.09], [4.34, 2.16, 6.41], [5.48, 0.88, 8.62], [2.88, 9.61, 5.17], [4.88, 5.98, 8.49], [2.63, 0.79, 9.34], [3.68, 3.49, 9.35], [7.08, 2.65, 6.75], [7.73, 10.15, 8.07], [5.66, 4.88, 6.23], [0.33, 5.77, 7.41], [10.28, 10.67, 6.07], [7.2, 6.83, 4.64], [4.7, 0.29, 0.2], [1.19, 3.04, 3.13], [0.17, 0.98, 3.95]], "Ta": [[1.18, 2.29, 5.03], [7.16, 2.27, 3.02], [2.04, 8.86, 1.27], [8.69, 7.82, 4.02], [5.63, 5.76, 4.44], [9.48, 10.74, 4.16], [5.31, 10.11, 1.59], [0.19, 5.67, 9.36], [3.6, 5.31, 9.62], [0.07, 0.99, 7.6]], "W": [[5.64, 3.1, 5.69], [0.26, 5.55, 5.52]]}}, "density": {"method": "The volume that VASP's r²SCAN+rVV10 gave after the learned potential's quench.", "known_error": "It was 4% from the measured density (root mean square) in 45 oxide glasses and dense films.", "g_per_cm3": 7.34}, "thermal_conductivity": {"method": "Calculated by the harmonic theory of Allen and Feldman, in r²SCAN+rVV10 without spin, by our plane-wave PAW DFT code. That relaxed the cell's atoms again at its volume, to 0.003 eV/Å, and found its force constants by perturbation theory, at 500 eV and Γ. They were interpolated to 4×4×4 wavevectors, with the long-ranged forces of the Born charges. A mode's diffusivity sums its couplings to the others by the heat flux, and we gave that sum's delta function a Gaussian's standard deviation of 1.1 meV, which is four spacings of the lower half of the modes. The modes have Bose–Einstein statistics, and the structure is frozen at every temperature. Anharmonicity, the long free paths of sound waves, any electrons' heat and a film's interfaces are left out.", "known_error": "It usually reads low, and it failed its check on films. For about 55 bulk oxide glasses at room temperature, it gave a median 0.8 of the measured value, and 0.65 to 1.1 for eight in ten. About a quarter of those were measured as diffusivities, which we multiplied by our own heat capacities. For 19 oxide and nitride films the median was 0.8 too, but that range was 0.5 to 1.6, and it predicted the changes between one laboratory's films no better than assuming none. In–Zn and In–Ga–Zn oxides read 0.45 to 0.75, and no oxide of Hf or Zr could be checked. Other temperatures are nearly unchecked, and the cold values can be much lower still, as Si₃N₄'s was at 100 K.", "at_300_k_w_per_m_k": 0.658, "along_x_y_and_z_at_300_k_w_per_m_k": [0.616, 0.676, 0.683], "by_temperature_w_per_m_k": {"100 K": 0.343, "150 K": 0.46, "200 K": 0.545, "250 K": 0.61, "300 K": 0.658, "400 K": 0.724, "500 K": 0.763, "600 K": 0.787}}, "dielectric_response": {"method": "Perturbation theory in r²SCAN+rVV10 by our DFT code, on a shifted 2×2×2 mesh, with the ions' part from the harmonic modes at Γ. One soft mode can dominate that part in a cell.", "known_error": "These weren't themselves checked against measurements. In 356 oxide cells both constants were a median 2% above those of a method in VASP, whose static constant erred by about 25% against measured oxides. That one was 1.6 to 1.8 times too high for five of nine films with much La or Zr, and only 0.4 to 0.6 of the four highest measured constants, those of Nb₂O₅, SrTa₂O₆, LaLuO₃ and a bismuth borate.", "electronic_dielectric_constant": 4.0, "static_dielectric_constant": 15.5, "mean_born_charges_e": {"Ge": 3.94, "Hf": 5.11, "O": -2.3, "Ta": 5.8, "W": 6.14}}, "run_times": ["r²SCAN+rVV10 relaxation, perturbation theory with a field and Allen–Feldman sums in our DFT code (97 atoms): 621 s on 16 vCPUs (AMD EPYC)."]}